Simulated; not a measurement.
{"formula": "Sc5Re24", "space_group": "I-43m", "property": "electric field gradients and quadrupole couplings", "method": {"name": "r²SCAN", "program": "dft", "known_error": "In our tests on 74 crystals, 83 quadrupole couplings of various elements lay typically 10% from the measured ones, and within 25% four times in five, though small ones can be far off."}, "notes": ["The gradients are for atoms at rest. Vzz is the tensor's principal value of largest size. A coupling is the size of eQVzz/h, for the isotope's tabulated quadrupole moment Q (Stone, IAEA, INDC(NDS)-0833, 2021). A site's number counts its element's sites in the structure's order. The gradients are calculated with harder PAW data than usual, which can change the gradients at elements other than Re by about a tenth.", "Spin–orbit coupling is left out, which can move the gradients at and beside Re. In our tests it moved some heavy elements' by next to nothing, and Bi's in Bi₂Se₃ by over half."], "structure": {"cell": {"a": 9.693}, "sites": [["Sc", "2a", 0, 0, 0], ["Sc", "8c", 0.1837, 0.1837, 0.1837], ["Re", "24g", 0.0927, 0.0927, 0.715], ["Re", "24g", 0.1398, 0.1398, 0.4631]], "relaxed_in": "r²SCAN", "starting_structure": "a measured one from the Crystallography Open Database"}, "values": {"sites": {"Sc1": {"Vzz_1e21_V_per_m2": 0.0}, "Sc2": {"Vzz_1e21_V_per_m2": 0.89, "asymmetry": 0.0, "isotope": "45Sc", "quadrupole_coupling_size_MHz": 4.74, "highest_NQR_line_MHz": 1.01}, "Re1": {"Vzz_1e21_V_per_m2": -11.9, "asymmetry": 0.11, "Vzz_axis": "at 46° to its shortest bond (to Re)", "isotope": "187Re", "quadrupole_coupling_size_MHz": 556, "highest_NQR_line_MHz": 166}, "Re2": {"Vzz_1e21_V_per_m2": 3.78, "asymmetry": 0.75, "Vzz_axis": "at 57° to its shortest bond (to Re)", "isotope": "187Re", "quadrupole_coupling_size_MHz": 177, "highest_NQR_line_MHz": 48.9}}}, "ground_state": {"method": "r²SCAN", "program": "dft", "energy_above_hull_meV_per_atom": 0, "magnetic_order": "none"}, "notes_on_the_results": {"notes": ["By Löwdin's projections, Re1's d orbitals hold 5.95 electrons, and dxy + dx²−y² − (dxz + dyz)/2 − dz² is +0.01, with z along the axis of Vzz; Re2's d orbitals hold 6.00 electrons, and dxy + dx²−y² − (dxz + dyz)/2 − dz² is +0.03, with z along the axis of Vzz. These counts move charge from anions to cations, so they compare only between sites with like neighbours, and to about 0.03 electron. A positive imbalance makes Vzz more positive, but uneven p orbitals, which aren't counted, often outweigh it.", "At Sc2, a coarser mesh of k-points may change the gradient by up to a quarter, or by 0.04 × 10²¹ V/m² where it is small."]}, "run_times": {"this_property": ["r²SCAN single point with electric field gradients (29 atoms, 6×6×6 k-mesh, 800 eV cutoff): 91 s on 16 vCPUs (AMD EPYC).", "r²SCAN single point with electric field gradients (29 atoms, 5×5×5 k-mesh, 800 eV cutoff): 3.0 min on 4 vCPUs (AMD EPYC).", "r²SCAN single point (29 atoms, 6×6×6 k-mesh): 23 s on 16 vCPUs (AMD EPYC).", "Together these used 43 vCPU-minutes."]}}